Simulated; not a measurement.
{"formula": "ZnO", "space_group": "F-43m", "property": "point defect", "of": {"defect": "Mg on Zn's site"}, "method": {"name": "r²SCAN supercell at one k-point, searched from several starting structures in PBEsol, corrected for its size, and set against HSE06's band edges", "program": "VASP 6.6.1, with our DFT code for the band edges and the permittivity, and pydefect 0.10.1 for the correction", "known_error": "This sort of defect wasn't checked systematically, but donors' levels deeper than 0.1 eV were 0.4 eV from measured ones on average, and anion vacancies' 0.6 eV; formation energies were 0.5 eV off for Schottky and Frenkel pairs, nearly all in halides, and a like calculation of neutral oxygen vacancies was 0.8 eV off."}, "notes": ["O₂ is taken as no richer than at 1000 K and 1 bar, and all else is at 0 K.", "An electron that might trap itself beside it wasn't sought. Only the nearest neighbours are listed, so longer bonds may be left out. HSE06 often makes so wide a gap too narrow, by a few tenths of an eV or, in the widest, by over 2 eV, so levels may lie further from one edge or both than is given, and one just inside the true gap may be missed. The edges' error also passes into the formation energies of charged states, and of those with a shallow or localised carrier.", "The remaining notes are on the crystal's structure and ground state.", "A real form can lie above another if it is made at high pressure or temperature. DFT can also misrank two forms, as r²SCAN puts rutile above anatase, and hcp Co above bcc.", "The gap of an oxide of Zn, Cd, In or tetravalent Sn in r²SCAN is often half the real one."], "caution": "Some of these results are doubtful; see the notes after them.", "structure": {"cell": {"a": 4.553}, "sites": [["Zn", "4a", 0, 0, 0], ["O", "4c", 0.25, 0.25, 0.25]], "relaxed_in": "r²SCAN", "starting_structure": "a calculated one from the Materials Project"}, "values": {"host_band_gap_eV": 2.4, "stable_charges": [0], "transition_levels": [], "formation_energy_with_fermi_level_at_valence_band_top_eV": {"0": 0.14}, "formation_energy_with_fermi_level_in_mid_gap_eV": 0.14, "growth_for_these_energies": {"favours_the_defect": "most", "chemical_potentials_from_elements_at_0_K_eV": {"Mg": -2.69, "Zn": 0.0}, "in_equilibrium_with": ["solid MgO from the Materials Project"]}}, "ground_state": {"method": "r²SCAN", "program": "our DFT code", "energy_above_hull_meV_per_atom": 9, "magnetic_order": "none"}, "notes_on_the_results": {"notes": ["Charges from +2 to −2 were calculated, in a supercell of 54 atoms whose images lie 9.7 Å apart. There, at one mean-value k-point, away from Γ, VASP relaxed 13 defect structures with PBEsol, and then, with r²SCAN, the best at each charge that the defect held. A relaxation stops, often at its first step in the second functional, once it is predicted to gain under 4 meV more in the first or 8 meV in the second, and that gain is counted. One that runs out of steps may have up to 50 meV left. The size correction (after Kumagai and Oba) uses a static permittivity of 9.3.", "Aligned by the mean electrostatic potential, HSE06's valence-band top lies 0.91 eV below r²SCAN's, and its conduction-band bottom 0.37 eV above r²SCAN's, whose gap is 1.13 eV with the supercell's settings. Unless it is said below, a deep level stays put while those edges move, so its depth changes by that edge's shift.", "The defect is neutral at every Fermi level, with no level in the gap.", "At a charge of 0, it has 4 O at 1.96 Å, where Zn had 4 O at 1.97 Å.", "With the Fermi level at the valence-band top, the formation energy is 2.14 eV at a charge of +2. By these runs that charge is never stable, and in a larger cell the defect may not keep it.", "The remaining notes are on the crystal's structure and ground state.", "The crystal lies 9 meV per atom above another structure of this formula, a measured one (COD 2300450) in space group P6_3mc."]}, "run_times": {"this_property": ["Our DFT code, r²SCAN single point (2 atoms, 7×7×7 k-mesh): 4 s on 4 vCPUs (AMD EPYC).", "Our DFT code, HSE06 single point (2 atoms, 9×9×9 k-mesh): 6 s on 16 vCPUs (AMD EPYC).", "Our DFT code, r²SCAN single point with band energies (2 atoms, 9×9×9 k-mesh, bands at 4 k-points): 6 s on 4 vCPUs (Intel Xeon).", "Our DFT code, r²SCAN DFPT Γ-point phonons, permittivity and Born charges with their ground state (2 atoms, 10×10×10 k-mesh, further k-points of its own for the field's response): 13 s on 4 vCPUs (AMD EPYC).", "pydefect, finite-size charge corrections, 13 runs: 2 to 3 s each on 4 vCPUs (AMD EPYC), summing to 32 s.", "Its runs, timed or not, include those on the perfect crystal, and any on an element, but not those behind its hull of competing phases."]}}